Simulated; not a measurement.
{"formula": "AgAl3", "space_group": "R-3m", "property": "relaxed structure and formation energy", "method": {"name": "r²SCAN", "program": "dft", "known_error": "On alloys and other crystals with few anions or none in our tests, it missed measured formation enthalpies by 0.05 eV per atom and volumes by 1.5% on average. Its competing phases and elements may have used any of our builds. Put on one zero, their energies agreed within 0.13 meV per atom in nine of ten, but about one magnetic run in fifty ended in another state."}, "notes": ["A learned potential took the relaxation's first steps, and DFT finished it. No distortion of lower symmetry was looked for, except any that an order of spins or orbitals brings, so the crystal may be unstable against one.", "The hull is built from a list of measured and predicted phases of these elements, in the same method. Most of those were relaxed by a learned potential and then loosely by DFT, which in a few left the potential's cell as it was.", "In our tests the cohesive energies of 22 transition metals missed by 0.4 eV per atom on average, and a compound carries its elements' errors in proportion.", "The states at the Fermi level are averaged over about 0.1 eV.", "A label such as Al1 counts that element's sites, in the structure's order.", "The formation energy is relative to fcc Ag and fcc Al."], "structure": {"cell": {"a": 2.884, "c": 27.134}, "sites": [["Ag", "3a", 0, 0, 0], ["Al", "3b", 0, 0, 0.5], ["Al", "6c", 0, 0, 0.2498]], "relaxed_in": "r²SCAN", "before_relaxation": {"source": "a calculated one from the Alexandria database", "space_group": "R-3m", "cell": {"a": 2.889, "c": 27.915}, "sites": [["Ag", "3a", 0, 0, 0], ["Al", "3b", 0, 0, 0.5], ["Al", "6c", 0, 0, 0.2504]]}}, "values": {"formation_energy_eV_per_atom": -0.005, "energy_above_hull_meV_per_atom": 16, "cohesive_energy_eV_per_atom": 3.42, "band_gap_eV": 0.0, "states_at_fermi_level_per_eV_per_atom": 0.32, "unenhanced_sommerfeld_coefficient_mJ_per_K2_per_mol_of_atoms": 0.76, "density_g_per_cm3": 4.81, "volume_Å3_per_atom": 16.28, "magnetic_order": "none", "dimensions_of_bonding": 3, "is_polar": false, "nearest_neighbours_Å": {"Al–Al": 2.8, "Ag–Al": 2.81}, "neighbours": {"Ag": "6 Al at 2.81 Å and 6 Ag at 2.88 Å [cuboctahedron]", "Al1": "12 Al (6 at 2.80 and 6 at 2.88 Å) [cuboctahedron]", "Al2": "9 Al (3 at 2.80 and 6 at 2.88 Å) and 3 Ag at 2.81 Å [cuboctahedron]"}, "lowest_mixture_of_other_formulas": [{"formula": "AgAl", "space_group": "Pmmn", "share_of_atoms": 0.5, "formation_energy_eV_per_atom": -0.043, "structure_is_from": "Alexandria"}, {"formula": "Al", "share_of_atoms": 0.5}], "energy_above_that_mixture_meV_per_atom": 16}, "notes_on_the_results": {"notes": ["Another structure of this formula, one from Alexandria in space group Pmmn, lies 10 meV per atom below the crystal. That structure has a formation energy of −0.015 eV per atom and 16.2 Å³ per atom, and is listed with 8 atoms in its primitive cell. On its own mesh of k-points, that structure's gap is zero in r²SCAN.", "No moments survive from a start with parallel spins."]}, "run_times": {"relaxation_and_ground_state": ["The learned potential PET-MAD, first guess at the structure, which DFT may not use (4 atoms): 16 s on 4 vCPUs (AMD EPYC).", "r²SCAN single point, 3 runs (4 atoms): from 5 s (675 k-points, light settings) to 9 s (128 k-points, spin-polarised) on 4 vCPUs (Intel Xeon), summing to 22 s.", "r²SCAN relaxation (4 atoms, 675 k-points, 7 steps): 16 s on 4 vCPUs (Intel Xeon).", "r²SCAN relaxation (4 atoms, 3,456 k-points, 7 steps): 18 s on 16 vCPUs (Intel Xeon).", "r²SCAN single point with band energies (4 atoms, 784 k-points, bands at 338 k-points): 11 s on 4 vCPUs (Intel Xeon).", "Together these used 9.1 vCPU-minutes."]}}